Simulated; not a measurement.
{"step": "CHCC* → CCC* + H*", "face": "NbSi₂(10-12)", "about": "Part of a network of reactions for the thermal atomic layer deposition of NbSi2 on itself. The slab was cut from the crystal at rev-vdW-DF2's lattice (a = 4.810, c = 6.607 Å), and is 7.6 Å thick, with its lowest 52% of atoms held and Si outermost. In rev-vdW-DF2 it had the lowest surface energy, by only 1 to 3%, of 24 endings of 6 low-index faces that aren't polar, each in its smallest cell, at chemical potentials midway between those of the film's equilibria with its two neighbouring solids. In rev-vdW-DF2's tests of this slab with Cl, CO and an adatom, a finer k-mesh than the energies' moved an energy of adsorption by up to 0.006 eV (0.5%), a wider cell (where the site was the same) by 0.01 eV (1.0%), and more held layers by 0.03 eV (2.5%), where the percentages are of those energies' mean size.", "method": "Plane-wave PAW DFT in our DFT code. rev-vdW-DF2 made the structures and vibrations, from starts that learned potentials proposed, and r²SCAN+rVV10, optB88-vdW and RPBE are single points on those structures. optB88-vdW is close kin to rev-vdW-DF2, so their agreement shows little, and RPBE has no dispersion, so it binds large fragments too weakly. A star marks what is adsorbed. Each fragment is alone in its cell on a clean face, where a film that grows is crowded and rough. Energies are electronic, with no zero-point energy unless they say so. The slab is Nb27Si60, with its lowest 45 atoms held, in a cell of 1.53 nm² by 22.5 Å, with a dipole correction. Its k-mesh is 2×2 shifted for structures and 3×3 shifted for energies, which are extrapolated from a Gaussian smearing of 0.2 eV. Each energy had a search for lower electronic states. rev-vdW-DF2's also tested for a magnet, and the other methods have spin only where it found one. Wavenumbers are with the slab held still, so by the reduced mass the stretch of a bond to one of its atoms is too low, by up to about half where that atom is much the lighter. Reactants and products are each at their lowest found, and apart, from runs that aren't among those timed here. Atoms count as bonded within 1.22 times the sum of their covalent radii plus 0.1 Å, and hollows of different stacking aren't told apart.", "search": "The learned potential PET-MAD began 18 scans and 40 guesses with the bonds half made, and refined the lowest, which it also tried at 24 other places. Another learned potential climbed from 32 copies of the lowest tops. DFT tried 2 of the lowest paths, and a lower one may exist. Moves between sites and conformers are taken to be faster than the step. One calculator jumped between all these structures, which is the likely cause of any warning on its trajectory's energy.", "known_errors": ["Against 15 barriers of small molecules on Ru, Rh, Ir and NiAl, derived from measurements (three are those of functionals that match molecular beams, one of them RPBE), the mean absolute error was 0.41 eV (46% of the mean size) in rev-vdW-DF2, 0.50 (55%) in r²SCAN+rVV10, 0.35 (39%) in optB88-vdW and 0.16 (18%) in RPBE. On average rev-vdW-DF2 put the 7 from the gas 0.56 eV (77%) too low, the 5 splittings on the surface 0.29 eV (31%) too low and the 3 recombinations 0.28 eV (22%) too high. In rev-vdW-DF2, 29 differences between them of over 0.2 eV (0.87 on average) were 58% off, and 86% had the right sign. So rev-vdW-DF2 missed our pass mark (0.2 eV and 25%, with differences under 50% off and 85% right in sign). RPBE met it. Trends between faces are barely tested. No measured case had a halogen, a precursor or a large ligand, or was on Mo or a silicide.", "A random 162 steps were searched again on PET-MAD alone, about three times as hard and from another seed. In rev-vdW-DF2 its top was over 0.1 eV lower (about 14% of a typical barrier) in 24, and that much higher in 11. Only 10 of the lower ones were converged saddles that lead to the products, and those were at most 0.5 eV lower.", "As a test of the program alone, VASP made r²SCAN+rVV10 single points on the same structures for 1099 steps of smaller fragments without spin. Its barriers differed from our DFT code's by a mean 0.004 eV (0.6% of their mean size), and by at most 0.03."], "outcome": "The top is a saddle that was converged on DFT's forces, with a negative curvature along its mode. DFT relaxations from its two sides gave the structures before and after it. Those could stop at 0.05 eV/Å, so either may be a shelf and no true minimum.", "top_above_the_reactants_eV": {"rev-vdW-DF2": 1.14, "r²SCAN+rVV10": 1.25, "optB88-vdW": 1.18, "RPBE": 1.24, "range": "0.11 eV, 9% of their mean size (0.11 eV without RPBE)"}, "reaction_energy_eV": {"rev-vdW-DF2": 0.2, "r²SCAN+rVV10": 0.16, "optB88-vdW": 0.19, "RPBE": 0.27, "range": "0.11 eV, 54% of their mean size (0.04 eV without RPBE)", "signs": "agree"}, "rates": {"about": "By transition-state theory, at kT/h over the highest in free energy of the top and the two sides, with no tunnelling, diffusion or count of equivalent paths. Where two fragments meet, a constant is per site, and is to be multiplied by both coverages. The adsorbate's atoms vibrate harmonically on a rigid slab, with imaginary modes and those under 50 cm⁻¹ raised to that, which understates the entropy of what is loosely bound.", "°C": [200, 300, 400], "forward": {"rev-vdW-DF2_zero_point_change_to_the_top_eV": -0.17, "rev-vdW-DF2_prefactor_over_the_top_at_300_°C_per_s": "3.9e+12", "log10_rate_constant_per_s": {"rev-vdW-DF2": [2.2, 4.0, 5.3], "r²SCAN+rVV10": [1.0, 3.0, 4.5], "optB88-vdW": [1.7, 3.6, 5.0], "RPBE": [1.1, 3.2, 4.6], "range": [1.2, 1.0, 0.8], "range_without_RPBE": [1.2, 1.0, 0.8]}}, "backward": {"rev-vdW-DF2_zero_point_change_to_the_top_eV": -0.06, "rev-vdW-DF2_prefactor_over_the_top_at_300_°C_per_s": "9.0e+12", "log10_rate_constant_per_s": {"rev-vdW-DF2": [3.6, 5.2, 6.4], "r²SCAN+rVV10": [2.0, 3.9, 5.3], "optB88-vdW": [3.0, 4.8, 6.1], "RPBE": [3.3, 5.0, 6.2], "range": [1.6, 1.3, 1.1], "range_without_RPBE": [1.6, 1.3, 1.1]}}}, "in_rev-vdW-DF2": {"apart": {"CHCC*": "C to 2 Nb and 1 Si; C to 2 Nb; C to 1 Nb and 1 Si", "CCC*": "C to 2 Nb and 1 Si; C to 1 Nb; C to 1 Nb and 2 Si", "H*": "H to 1 Nb and 1 Si"}, "along_the_path": {"before": {"eV_against_the_top_on_the_structures_mesh": -0.65, "parting_C3–H4_Å": 1.14, "bonded": "C to 1 Nb and 2 Si; C to 2 Nb; C to 2 Nb and 1 Si; H to 1 Nb"}, "top": {"eV_against_the_top_on_the_structures_mesh": 0.0, "parting_C3–H4_Å": 1.72, "bonded": "C to 1 Nb and 2 Si; C to 2 Nb; C to 2 Nb and 1 Si; H to 1 Nb"}, "after": {"eV_against_the_top_on_the_structures_mesh": -0.6, "parting_C3–H4_Å": 2.62, "bonded": "C to 1 Nb and 2 Si; C to 1 Nb; C to 2 Nb and 1 Si; H to 2 Nb"}}, "at_the_top": {"bonds_to_the_slab_Å": {"C1–Si(s)": [1.88, 1.98], "C1–Nb(s)": [2.31], "C2–Nb(s)": [2.28, 2.52], "C3–Si(s)": [1.86], "C3–Nb(s)": [2.31, 2.43], "H4–Nb(s)": [1.88]}, "own_bonds_Å": {"C1–C2": 1.42, "C2–C3": 1.35}, "bader_charge_e": -2.89, "bader_charges_e": {"C1": -1.38, "C2": -0.36, "C3": -0.95, "H4": -0.18}, "work_function_eV": {"clean": 4.98, "with_it": 4.86}, "d_band_centre_of_the_bonded_atoms_when_clean_eV": 0.6, "largest_move_of_a_slab_atom_Å": 1.08, "wavenumbers_cm-1": "1021i 271 372 408 444 467 532 580 623 1030 1425 1478", "structure_Å": "C1 0.00 0.00 0.26; C2 0.82 -1.16 0.31; C3 0.67 -2.50 0.19; H4 2.02 -3.56 0.18; Nb(s) -0.37 -1.28 -1.63; Si(s) 0.60 1.56 -0.60; Si(s) -1.98 0.03 0.18; Nb(s) 2.59 -2.29 -1.08; Si(s) -0.72 -3.71 -0.10"}}, "doubts": ["Some of these results are doubtful; see the notes after them."], "notes_on_the_results": {"doubts": ["CHCC* moves an atom of the slab by 1.02 Å, so it doesn't simply lie on the face as that was cut.", "CCC* moves an atom of the slab by 0.91 Å, so it doesn't simply lie on the face as that was cut.", "The top moves distant atoms of the slab by up to 0.47 Å, so its energy may include a change of the face itself."]}, "run_times": ["a search for a fragment's poses with the learned potential PET-MAD (91 atoms): 377 s on 16 vCPUs (AMD EPYC).", "a search for a step's saddles with the learned potential PET-MAD (91 atoms): 420 s on 16 vCPUs (Intel Xeon).", "rev-vdW-DF2 search for a saddle and its ends in our DFT code, with the learned potential PET-MAD choosing the steps (91 atoms): 1,019 s on 16 vCPUs (Intel Xeon).", "rev-vdW-DF2 relaxation of a slab in our DFT code (87 atoms): 33 s on 16 vCPUs (AMD EPYC).", "rev-vdW-DF2 single point on a slab in our DFT code, with a search for lower electronic states, 3 runs (87 to 91 atoms): 16 to 218 s each on 16 vCPUs (AMD EPYC).", "r²SCAN+rVV10 single point on a slab in our DFT code, with a search for lower electronic states, 2 runs (87 to 91 atoms): 126 to 144 s each on 16 vCPUs (AMD EPYC).", "optB88-vdW single point on a slab in our DFT code, with a search for lower electronic states, 2 runs (87 to 91 atoms): 36 to 42 s each on 16 vCPUs (AMD EPYC).", "RPBE single point on a slab in our DFT code, with a search for lower electronic states, 2 runs (87 to 91 atoms): 31 to 48 s each on 16 vCPUs (AMD EPYC).", "searches for saddles and their ends with a learned potential, and not DFT (91 atoms): 15 s on one shared H100.", "rev-vdW-DF2 force constants of an adsorbate by finite differences in our DFT code (91 atoms): 448 s on 16 vCPUs (Intel Xeon)."]}